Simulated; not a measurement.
{"formula": "Mg6FeVO8", "space_group": "Cmmm", "property": "phonon spectrum", "method": {"name": "harmonic phonons by finite displacements in r²SCAN+U", "program": "Our DFT code for the forces and phonopy 4.13 for the interpolation, with our own scripts for the force constants and sums", "known_error": "In our tests of r²SCAN, 11 of 136 crystals with a measured structure had an imaginary mode, and in 7 crystals whose lowest mode was at 20i to 73i cm⁻¹, VASP's lay within 9 cm⁻¹ of it."}, "notes": ["The force constants are from frozen waves at 6 distinct wavevectors, on a superlattice that is at least 8 Å across.", "The LO–TO splitting is from Born charges and ε∞ found by perturbation theory in our DFT code with PBEsol+U, on the crystal as relaxed in PBEsol+U, with a U of 3.5 eV on Fe and 2.4 eV on V, so the longitudinal modes and the highest frequency are less sure than the rest.", "The optical frequencies at Γ are without the shift of the longitudinal modes.", "The zone's boundary is listed only where a wave doubles the cell.", "The dispersion's lines are in the reciprocal axes of the conventional cell, and run from Γ up to the wave that doubles the primitive cell. A point with * is interpolated, which is least sure for the lowest branches, and can make a real mode imaginary. At ζ = 0 the longitudinal modes have their shift for that direction. On a superlattice under 10 Å across, a low mode with * can be off by half or more, as one was in our test of HfVGe.", "A negative frequency is an imaginary one.", "Wavevectors q are in the reciprocal axes of the conventional cell.", "The remaining notes are on the crystal's structure and ground state.", "In our tests on oxides, the gap in r²SCAN with a U missed measured ones by 0.5 eV on average, and was about as often too wide as too narrow.", "r²SCAN+U can choose the wrong magnetic order, or give one to a crystal that really has none.", "With a U, an order of the d orbitals can distort a crystal far more than it really does."], "caution": "Some of these results are doubtful; see the notes after them.", "values": {"has_imaginary_modes": null, "most_imaginary_frequency_cm-1": null, "most_imaginary_at": null, "highest_frequency_cm-1": null, "optical_frequencies_at_gamma_cm-1": null, "highest_longitudinal_frequency_at_gamma_cm-1": null, "frequencies_at_zone_boundary_cm-1": null, "dispersion_cm-1": null, "density_of_states": null, "mean_frequency_cm-1": null, "zero_point_energy_meV_per_atom": null, "vibrational_entropy_J_per_K_mol_atoms": null, "isochoric_heat_capacity_J_per_K_mol_atoms": null}, "structure": {"cell": {"a": 5.977, "b": 6.002, "c": 8.529}, "sites": [["Mg", "2a", 0, 0, 0], ["Mg", "2d", 0, 0, 0.5], ["Mg", "8m", 0.25, 0.25, 0.2504], ["Fe", "2b", 0.5, 0, 0], ["V", "2c", 0.5, 0, 0.5], ["O", "4e", 0.25, 0.25, 0], ["O", "4f", 0.25, 0.25, 0.5], ["O", "4k", 0, 0, 0.2495], ["O", "4l", 0, 0.5, 0.2507]], "relaxed_in": "r²SCAN+U (U = 2.5 eV on Fe and 1 eV on V)", "starting_structure": "a calculated one from the Materials Project"}, "ground_state": {"method": "r²SCAN+U", "program": "our DFT code", "energy_above_hull_meV_per_atom": 64, "magnetic_order": "antiferromagnetic"}, "notes_on_the_results": {"notes": ["There are imaginary modes at 4 of the 6 wavevectors that were calculated. The lowest calculated mode is 1501i cm⁻¹ at the zone-boundary point q = (1, 0, 0). It has 95% of its kinetic energy on O. O moves furthest. So the crystal, as calculated, would distort at 0 K. But the noise in the force constants is put at 21.68 eV/Å², far above the usual. With a Hubbard U that can mean that the slightest shifts rearrange the electrons, so that the forces aren't proportional to them. The size of that frequency then means little.", "The sums over the modes don't count as values, since they need every mode to be real. With every imaginary mode, which is 2.0% of all, taken as a real one of the same size, the sums over the zone give a mean frequency of 382 cm⁻¹, a zero-point energy of 71.0 meV per atom, and at 298 K an entropy of 14.9 and a heat capacity of 18.8 J/(K·mol of atoms).", "With a Hubbard U, so large an imaginary mode, beside unusually noisy force constants, probably means that the electrons' calculated state is itself unstable, or nearly so, to an order of charges or orbitals that its cell or symmetry leaves out. It then doesn't show that the real crystal distorts. So none of its frequencies counts as a value.", "The forces are those of its calculated antiferromagnetic order at 0 K.", "Its d or f orbitals are ordered, and how its modes split depends on which of their states the search found.", "The remaining notes are on the crystal's structure and ground state.", "The crystal's structure is within 0.1 Å of space group P4/mmm.", "The crystal's relaxation began in space group P4/mmm with 16 atoms in the primitive cell, and didn't keep that symmetry.", "Another structure of this formula, one from the Materials Project in space group P4/mmm too but with its atoms arranged differently, lies 6 meV per atom below the crystal.", "The lowest calculated mixture of competing phases rests on the fitted energy of Fe, with which that metal's compounds are usually off by 0.1 eV for each of its atoms, and seldom by over 0.3. Alloys and other metal-rich compounds of Fe are left out in r²SCAN+U, and one of them might lower the mixture."]}, "run_times": {"this_property": ["Our DFT code, r²SCAN+U single point, 75 runs (spin-polarised): from 19 s to 7.9 min (both of those: 32 atoms, 72 k-points) on 16 vCPUs, summing to 2.6 h.", "Our DFT code, PBEsol+U single point, 2 runs (32 atoms, 36 k-points, spin-polarised): 16 to 21 s each on 4 vCPUs (Intel Xeon).", "Our DFT code, PBEsol+U search for the lowest filling of the orbitals (32 atoms, 8 k-points, spin-polarised, light settings): 89 s on 4 vCPUs (Intel Xeon).", "Our DFT code, PBEsol+U relaxation, 2 runs (32 atoms, spin-polarised): 8 s (36 k-points, 5 steps) and 11 s (144 k-points, 2 steps) on 16 vCPUs (AMD EPYC).", "Our DFT code, PBEsol+U single point with band energies, 2 runs (32 atoms, 144 k-points, spin-polarised): 20 s (bands at 15 k-points) and 39 s (bands at 73 k-points) on 16 vCPUs (Intel Xeon).", "Our DFT code, PBEsol+U DFPT permittivity and Born charges with their ground state (32 atoms, 72 k-points, further k-points of its own for the field's response, spin-polarised): 2.8 min on 16 vCPUs (AMD EPYC).", "phonopy, phonon spectrum and thermal properties from given force constants (16 atoms): 3 s on 4 vCPUs (AMD EPYC).", "phonopy, phonon density of states from given force constants (16 atoms): 2 s on 4 vCPUs (AMD EPYC).", "phonopy, phonon dispersion from given force constants (16 atoms): 1 s on 4 vCPUs (AMD EPYC).", "Together these used 42 vCPU-hours."]}}